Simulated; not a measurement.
{"step": "Mo((CH3)3CN)2(N(CH3)2)2* → Mo((CH3)3CN)2(CH3NCH2)(N(CH3)2)* + H*", "covered_by": "H*, 13 in the cell, or 7.8 a nm²", "face": "Mo(321)", "about": "Part of a network of reactions for the thermal atomic layer deposition of Mo on itself. The slab was cut from the crystal at rev-vdW-DF2's lattice (a = 3.149 Å), and is 8.2 Å thick, with its lowest 45% of atoms held. It has narrow (110) terraces, between close-packed steps. In rev-vdW-DF2's tests of this slab with Cl, CO and an adatom, a finer k-mesh than the energies' moved an energy of adsorption by up to 0.02 eV (0.9%), a wider cell (where the site was the same) by 0.010 eV (0.5%), and more held layers by 0.007 eV (0.4%), where the percentages are of those energies' mean size.", "method": "Plane-wave PAW DFT in our DFT code. rev-vdW-DF2 made the structures and vibrations, from starts that learned potentials proposed, and r²SCAN+rVV10, optB88-vdW and RPBE are single points on those structures. optB88-vdW is close kin to rev-vdW-DF2, so their agreement shows little. RPBE has no dispersion, so it binds large fragments too weakly, to the slab and to each other. A star marks what is adsorbed. Energies are electronic, with no zero-point energy unless they say so. PET-MAD ran with D3 dispersion. The slab is Mo99, with its lowest 45 atoms held, in a cell of 1.67 nm² by 27.5 Å, with a dipole correction. Its k-mesh is 2×2 shifted for structures and 2×2 shifted for energies, which are extrapolated from a Gaussian smearing of 0.2 eV. Each energy had a search for lower electronic states. rev-vdW-DF2's also tested for a magnet, and the other methods have spin only where it found one. In a bond or a structure the slab's atoms are marked (s) and the layer's (l), and z is from the slab's highest atom under the layer alone. Atoms count as bonded within 1.22 times the sum of their covalent radii plus 0.1 Å, and hollows of different stacking aren't told apart. Wavenumbers are with the slab held still, so by the reduced mass the stretch of a bond to one of its atoms is too low, by up to about half where that atom is much the lighter. The layer is held still too, so the stretch of a heavy atom's bond to one of its light atoms can be several times too low. The layer's copies are spectators, and whatever the equation names is added to them. Every structure has that same count, which stay whole on the slab but are arranged anew, and its energy is taken against the layer alone, as its own search arranged it, which needn't be the lowest way. What is added can squeeze the spectators into the rest of a small cell, which can cost more than on a wide face at this coverage. Only a metal atom that is added, bare or in a complex, may bond to spectators, and not if one of its ligands is their like. Any other bond to one counts as another species, and so as another step. Whether such a layer would form, or last at a process's temperature, isn't tested here. Each reactant and product is at its lowest found, in a cell of its own with the whole layer. But Mo((CH3)3CN)2(N(CH3)2)2* was sought by landing the free molecule, so a lower form may lie behind a barrier. A path may pass through such a form, and the values still count from the given one.", "the_layer_alone_in_rev-vdW-DF2": {"copies_by_their_bonds": {"H to 2 Mo": 9, "H to 3 Mo": 4}}, "search": "The learned potential PET-MAD began 18 scans and 40 guesses with the bonds half made, tried tops in 64 further arrangements of the spectators, and refined the lowest. Another search began from a low pose of Mo((CH3)3CN)2(N(CH3)2)2* that DFT had relaxed, and DFT also tried pulling that apart. DFT tried only the lowest few paths, and a lower one may exist. Moves between sites, of the spectators too, are taken to be faster than the step.", "known_errors": ["Against 15 barriers of small molecules on Ru, Rh, Ir and NiAl, derived from measurements (three are those of functionals that match molecular beams, one of them RPBE), the mean absolute error was 0.41 eV (46% of the mean size) in rev-vdW-DF2, 0.50 (55%) in r²SCAN+rVV10, 0.35 (39%) in optB88-vdW and 0.16 (18%) in RPBE. On average rev-vdW-DF2 put the 7 from the gas 0.56 eV (77%) too low, the 5 splittings on the surface 0.29 eV (31%) too low and the 3 recombinations 0.28 eV (22%) too high. In rev-vdW-DF2, 29 differences between them of over 0.2 eV (0.87 on average) were 58% off, and 86% had the right sign. So rev-vdW-DF2 missed our pass mark (0.2 eV and 25%, with differences under 50% off and 85% right in sign). RPBE met it. Trends between faces are barely tested. No measured case had a halogen, a precursor or a large ligand, or was on Mo or a silicide.", "In all 26 whole reactions that were checked against tabulated enthalpies (of metal halides, carbonyls and RuO₄), all four methods put the way from the gaseous precursor to the film too far uphill, by a mean 1.6 to 1.9 eV a molecule (47% to 57% of the mean size). Their spread doesn't show this error, and how it's shared among the steps is unknown.", "That check is of clean faces. Among spectators only two values were checked, water's binding among O on Ru and CO's barrier to burning among O on Rh (with 0.44 of a layer, against the measured 0.5), and the mean absolute error was 0.18 eV (20% of the mean size) in rev-vdW-DF2, 0.33 (37%) in r²SCAN+rVV10, 0.18 (21%) in optB88-vdW and 0.27 (30%) in RPBE. These are too few for a pass.", "A lower arrangement may exist. A fragment that is no step's reactant has seldom had such a start.", "Of 161 random states and tops on covered faces, a search twice as long from another seed found one lower by over 0.1 eV for 29 (18%), by 1.12 eV at most, and only a higher one for 25. It found one for 1 of the 2 that had none.", "In 14 random cases with no spin in the narrower cells, VASP's r²SCAN+rVV10 gave the saddles' heights over their two ends within 0.008 eV of this program's on average (1.0% of their mean size), and 0.04 eV at worst."], "outcome": "The top is a saddle that was converged on DFT's forces, with a negative curvature along its mode. DFT relaxations from its two sides gave the structures before and after it. Those could stop at 0.05 eV/Å, so either may be a shelf and no true minimum.", "top_above_the_reactants_eV": {"covered": {"rev-vdW-DF2": 0.71, "r²SCAN+rVV10": 0.72, "optB88-vdW": 0.86, "RPBE": 0.86, "range": "0.15 eV, 19% of their mean size (0.15 eV without RPBE)"}, "clean": {"rev-vdW-DF2": 0.54, "r²SCAN+rVV10": 0.57, "optB88-vdW": 0.64, "RPBE": 0.61}}, "top_above_the_free_molecule_eV": {"covered": {"rev-vdW-DF2": -3.41, "r²SCAN+rVV10": -4.01, "optB88-vdW": -3.21, "RPBE": 1.06, "range": "5.07 eV, 173% of their mean size (0.80 eV without RPBE)", "signs": "differ, but only by RPBE's"}, "clean": {"rev-vdW-DF2": -4.43, "r²SCAN+rVV10": -5.14, "optB88-vdW": -4.33, "RPBE": -0.12}}, "rise_of_the_top_from_the_clean_face_eV": {"rev-vdW-DF2": 1.02, "r²SCAN+rVV10": 1.13, "optB88-vdW": 1.12, "RPBE": 1.19, "range": "0.17 eV, 15% of their mean size (0.11 eV without RPBE)", "signs": "agree"}, "entrance": "PET-MAD pressed the molecule through the layer onto the slab and lifted it off in several ways, and DFT relaxed only the highest point of the lowest one or two, with the height of its centre held and springs that keep its bonds from stretching far, which can raise it. A point whose layer then moved by over 0.8 Å is passed over, so the easiest way in may be lower. It lay 3.3 Å from the slab, and at -0.55 eV against the free molecule in rev-vdW-DF2. So no clear barrier over the gas was seen, but the potential may hide one further in.", "rates": {"about": "By transition-state theory, at kT/h over the highest in free energy of the top and the two sides, with no tunnelling, diffusion or count of equivalent paths. Where two fragments meet, a constant is per site, and is to be multiplied by both coverages. The adsorbate's atoms vibrate harmonically on a rigid slab, with imaginary modes and those under 50 cm⁻¹ raised to that, which understates the entropy of what is loosely bound. They leave out the layer's own vibrations and the entropy of its arrangements. The products apart have no energy here, so no rise to them is counted.", "°C": [200, 300, 400], "forward": {"rev-vdW-DF2_zero_point_change_to_the_top_eV": -0.18, "rev-vdW-DF2_prefactor_over_the_top_at_300_°C_per_s": "1.1e+13", "log10_rate_constant_per_s": {"rev-vdW-DF2": [7.4, 8.4, 9.2], "r²SCAN+rVV10": [7.2, 8.3, 9.1], "optB88-vdW": [5.8, 7.1, 8.1], "RPBE": [5.7, 7.1, 8.0], "range": [1.7, 1.3, 1.2], "range_without_RPBE": [1.6, 1.3, 1.1]}}, "from_the_gas": {"about": "Of an ideal gas that is trapped at every collision, and then either leaves or takes this step, on 15 sites a nm². It assumes a free way to where the path begins, which may be a ready hole in the layer, so the real chance may be orders of magnitude lower.", "collisions_per_site_and_s_at_10_Pa": [4500.0, 4100.0, 3700.0], "log10_chance_per_collision_if_the_way_in_is_free": {"rev-vdW-DF2": [0.0, 0.0, 0.0], "r²SCAN+rVV10": [0.0, 0.0, 0.0], "optB88-vdW": [0.0, 0.0, 0.0], "RPBE": [-19.9, -18.2, -16.9], "range": [19.9, 18.2, 16.9], "range_without_RPBE": [0.0, 0.0, 0.0]}}}, "in_rev-vdW-DF2": {"apart": {"Mo((CH3)3CN)2(N(CH3)2)2*": "Mo to 3 Mo; N to 2 Mo (×2); N to 1 Mo", "H*": "H to 2 Mo"}, "along_the_path": {"before": {"eV_against_the_top_on_the_structures_mesh": -0.68, "parting_C30–H32_Å": 1.13, "bonded": "Mo to 3 Mo; N to 2 Mo (×2); N to 1 Mo"}, "top": {"eV_against_the_top_on_the_structures_mesh": 0.0, "parting_C30–H32_Å": 1.62, "bonded": "Mo to 3 Mo; N to 2 Mo (×2); H to 2 Mo; N to 1 Mo"}, "after": {"eV_against_the_top_on_the_structures_mesh": -0.83, "parting_C30–H32_Å": 2.67, "bonded": "Mo to 3 Mo; N to 2 Mo (×2); C to 2 Mo; H to 1 Mo; H to 3 Mo; N to 1 Mo"}}, "at_the_top": {"bonds_to_the_slab_Å": {"Mo1–Mo(s)": [2.48, 2.63, 3.06], "N15–Mo(s)": [2.03, 2.24], "N29–Mo(s)": [2.05, 2.2], "H32–Mo(s)": [1.9, 1.93], "N34–Mo(s)": [2.3]}, "own_bonds_Å": {"C2–C6": 1.53, "C6–C7": 1.55, "C6–C11": 1.54, "Mo1–N15": 2.17, "C6–N15": 1.51, "C16–C20": 1.53, "C20–C21": 1.54, "C20–C25": 1.54, "Mo1–N29": 2.15, "C20–N29": 1.5, "Mo1–N34": 2.23, "C30–N34": 1.43, "N34–C35": 1.47, "Mo1–N43": 1.99, "C39–N43": 1.45, "N43–C44": 1.46}, "bader_charge_e": -1.71, "bader_charges_e": {"Mo1": 1.29, "C2": 0.02, "C6": 0.32, "C7": -0.01, "C11": 0.01, "N15": -1.17, "C16": 0.01, "C20": 0.34, "C21": -0.07, "C25": 0.01, "N29": -1.19, "C30": 0.14, "N34": -1.1, "C35": 0.31, "C39": 0.33, "N43": -1.06, "C44": 0.33}, "work_function_eV": {"the_layer_alone": 5.14, "with_it": 3.6}, "wavenumbers_cm-1": "913i 61 62 68 72 82 94 120 122 128 137 139 150 167 169 181 184 199 209 212 221 222 235 238 242 251 259 262 268 281 285 298 307 312 327 362 365 378 401 421 428 472 473 480 501 503 528 570 599 605 749 753 836 850 871 872 883 898 902 923 932 934 976 988 991 999 1005 1020 1044 1050 1088 1097 1131 1132 1140 1143 1178 1185 1192 1197 1201 1209 1213 1302 1310 1317 1338 1342 1360 1361 1368 1371 1389 1390 1395 1397 1402 1411 1416 1419 1421 1423 1428 1432 1433 1436 1441 1447 1449 1454 1459 1468 2695 2767 2841 2859 2880 2885 2890 2895 2895 2934 2940 2941 2947 2950 2952 2962 2972 2979 2993 2998 3008 3011 3018 3035 3039 3042 3057 3070 3086", "to_the_nearest_spectators_Å": ["H32–H(l) 1.93", "H14–H(l) 2.40", "H17–H(l) 2.41"], "structure_Å": "Mo1 0.00 0.00 1.63; C2 0.48 2.43 4.15; H3 1.13 1.55 4.25; H4 -0.55 2.11 4.30; H5 0.73 3.14 4.96; C6 0.68 3.10 2.79; C7 2.13 3.64 2.77; H8 2.30 4.25 1.84; H9 2.28 4.35 3.60; H10 2.88 2.85 2.84; C11 -0.24 4.32 2.63; H12 -1.27 4.03 2.39; H13 -0.25 4.92 3.55; H14 0.11 4.96 1.81; N15 0.48 2.12 1.65; C16 -3.13 2.33 3.16; H17 -3.42 2.86 2.24; H18 -3.92 2.48 3.91; H19 -2.21 2.78 3.56; C20 -2.95 0.83 2.89; C21 -4.35 0.27 2.56; H22 -5.06 0.42 3.38; H23 -4.31 -0.82 2.36; H24 -4.80 0.81 1.69; C25 -2.42 0.11 4.14; H26 -1.35 0.31 4.30; H27 -2.56 -0.98 4.06; H28 -2.97 0.45 5.04; N29 -2.07 0.57 1.71; C30 0.46 -3.01 1.19; H31 0.57 -3.81 1.95; H32 -0.21 -3.88 0.00; H33 1.40 -2.48 1.01; N34 -0.64 -2.13 1.42; C35 -1.64 -2.77 2.29; H36 -2.57 -2.19 2.28; H37 -1.87 -3.79 1.94; H38 -1.26 -2.85 3.33; C39 2.98 0.09 2.64; H40 3.07 0.88 1.88; H41 3.71 -0.71 2.40; H42 3.27 0.52 3.63; N43 1.64 -0.44 2.67; C44 1.52 -1.43 3.73; H45 1.78 -0.99 4.71; H46 0.49 -1.82 3.81; H47 2.20 -2.29 3.56; Mo(s) -1.33 -1.50 -0.69; Mo(s) 1.00 -0.16 -0.80; Mo(s) -1.04 1.64 0.09; Mo(s) 1.43 2.73 -0.03; Mo(s) -3.22 0.05 0.09; Mo(s) 0.79 -3.20 -1.51; Mo(s) 0.83 -5.47 -0.02; H(l) -2.05 -3.34 -0.15; H(l) -1.38 4.88 -0.08; H(l) -3.80 3.50 -0.05"}}, "notes": ["In RPBE the reactant lies above the free molecule at this structure, so barriers and rates from that state mean little there."], "doubts": ["Some of these results are doubtful; see the notes after them."], "notes_on_the_results": {"doubts": ["In rev-vdW-DF2 3 of 7 starts of Mo((CH3)3CN)2(N(CH3)2)2* on the clean face didn't stay as they were. The lowest of those became Mo((CH3)3CN)2(N(CH3)2)* + N(CH3)2*, 1.67 eV below the given state, which may be short-lived."]}, "run_times": ["a search for a fragment's layers with the learned potential PET-MAD (139 atoms): 1,909 s on 16 vCPUs (AMD EPYC).", "anneals by molecular dynamics, and relaxations with a learned potential, and not DFT (112 atoms): 108 s on one shared H100.", "relaxations with a learned potential, and not DFT (112 atoms): 1 s on one shared H100.", "rev-vdW-DF2 relaxation of a slab in our DFT code, 4 runs (112 atoms): 96 to 201 s each on 16 vCPUs (Intel Xeon).", "rev-vdW-DF2 single point on a slab in our DFT code, with a search for lower electronic states, 4 runs (112 to 159 atoms): 76 to 3,440 s each on 16 vCPUs (AMD EPYC, Intel Xeon).", "a search for a fragment's poses with the learned potential PET-MAD (146 atoms): 4,624 s on 16 vCPUs (Intel Xeon).", "a search for a step's saddles with the learned potential PET-MAD, 3 runs (146 to 159 atoms): 1,628 to 2,950 s each on 16 vCPUs (AMD EPYC, Intel Xeon).", "a search for a fragment's poses among spectators with the learned potential PET-MAD (159 atoms): 2,766 s on 16 vCPUs (Intel Xeon).", "rev-vdW-DF2 search for a saddle and its ends in our DFT code, with the learned potential PET-MAD choosing the steps, 3 runs (159 atoms): 4,565 to 23,811 s each on 16 vCPUs (AMD EPYC, Intel Xeon).", "r²SCAN+rVV10 single point on a slab in our DFT code, with a search for lower electronic states, 2 runs (112 to 159 atoms): 555 to 850 s each on 16 vCPUs (Intel Xeon).", "optB88-vdW single point on a slab in our DFT code, with a search for lower electronic states, 2 runs (112 to 159 atoms): 76 to 132 s each on 16 vCPUs (AMD EPYC, Intel Xeon).", "RPBE single point on a slab in our DFT code, with a search for lower electronic states, 2 runs (112 to 159 atoms): 54 to 103 s each on 16 vCPUs (AMD EPYC, Intel Xeon).", "rev-vdW-DF2 force constants of an adsorbate by finite differences in our DFT code, 8 runs (159 atoms): 1,818 to 6,249 s each on 16 vCPUs (Intel Xeon)."]}